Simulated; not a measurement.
{"formula": "C4H12F6N2Si", "space_group": "C2/c", "property": "effective masses", "method": {"name": "r²SCAN+rVV10 without spin–orbit coupling or phonons, as the bare bands' conductivity masses, averaged over each edge's carriers at 300 K", "program": "The DFT code and BoltzTraP2 26.3.1"}, "notes": ["A carrier's mass is the harmonic mean over directions.", "The distance to the next band is the least at one k-point, among the states within 0.1 eV of the edge.", "A density-of-states mass gives the effective density of states at 300 K, and can lie under the conductivity mass where a band isn't parabolic.", "Values are capped at 50 mₑ. A heavier mass is only rough, and the interpolation's noise can make it far too light.", "Coordinates of k are in the reciprocal axes of the conventional cell.", "The remaining notes are on the crystal's structure and ground state.", "In a crystal of molecules, the gap in r²SCAN+rVV10 was typically 35 to 45% narrower than by G₀W₀ in our tests."], "caution": "Some of these results are doubtful; see the notes after them.", "values": {"electron_mass_mₑ": 1.1, "electron_masses_by_direction_mₑ": {"at 13° from the normal to the ab plane": 0.79, "along b": 1.0, "at 13° from a": 2.2}, "electron_density_of_states_mass_mₑ": 1.2, "effective_density_of_conduction_states_at_300_K_per_cm3": 3.3e+19, "conduction_bottom_at": "Γ", "distance_to_the_next_conduction_band_eV": 0.66, "hole_mass_mₑ": "over 50", "hole_masses_by_direction_mₑ": {"at 2° from the normal to the ab plane": "over 50", "along b": "over 50", "at 2° from a": "over 50"}, "hole_density_of_states_mass_mₑ": 39, "effective_density_of_valence_states_at_300_K_per_cm3": 6e+21, "valence_top_at": "zone-boundary point k = (0.5, 0.5, 0)", "distance_to_the_next_valence_band_eV": 0.0}, "structure": {"cell": {"a": 10.642, "b": 7.139, "c": 11.061, "beta": 98.8}, "sites": [["N", "8f", 0.2249, 0.1275, 0.3975], ["H", "8f", 0.0648, 0.2663, 0.4407], ["H", "8f", 0.1221, 0.3533, 0.3089], ["H", "8f", 0.1695, 0.026, 0.35], ["H", "8f", 0.1708, 0.4287, 0.988], ["H", "8f", 0.1877, 0.0114, 0.5618], ["H", "8f", 0.1986, 0.3497, 0.6475], ["Si", "4e", 0, 0.7773, 0.25], ["C", "8f", 0.1497, 0.3028, 0.4019], ["C", "8f", 0.2286, 0.4486, 0.4781], ["F", "8f", 0.0173, 0.0541, 0.6466], ["F", "8f", 0.0236, 0.3896, 0.6473], ["F", "8f", 0.1603, 0.2227, 0.7995]], "relaxed_in": "r²SCAN+rVV10", "starting_structure": "a measured one from the Crystallography Open Database"}, "ground_state": {"method": "r²SCAN+rVV10", "program": "dft", "energy_above_hull_meV_per_atom": 91, "magnetic_order": "none"}, "notes_on_the_results": {"notes": ["Holes, whose edge lies at the zone-boundary point k = (0.5, 0.5, 0): 400 mₑ at 2° from the normal to the ab plane, 430 along b and 600 at 2° from a, with a harmonic mean of 460. Their density-of-states mass, with all bands and valleys, is 38.6 mₑ. At the edge's own wavevector, the next band lies 0.01 eV lower. Among the states within 0.1 eV of the edge, that vertical distance falls to zero.", "HSE06 puts the valence top near k = (0, 0.5, 0), so the holes' masses may differ from these.", "The remaining notes are on the crystal's structure and ground state.", "Its volume ends 6% smaller than in the measured structure from which it began. The calculation leaves out thermal and zero-point expansion."], "on_the_method": {"known_error": "We have no test on crystals of molecules or on bands as narrow as its holes', whose masses depend strongly on the functional, and whose real carriers often hop as small polarons."}}, "run_times": {"this_property": ["r²SCAN+rVV10 single point with band energies, 7 runs (50 atoms, 24 k-points): from 4 s (bands at 1 k-point) to 76 s (bands at 320 k-points) on 16 vCPUs (AMD EPYC), summing to 2.9 min.", "BoltzTraP2, band interpolation and Boltzmann transport (50 atoms, 10 bands, 469 irreducible k-points): 17 s on 4 vCPUs (AMD EPYC).", "Together these used 47 vCPU-minutes."]}}